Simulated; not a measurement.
{"material": "amorphous Zr₀.₇Al₀.₃O₁.₅₉N₀.₁₈ on GaN", "family": "amorphous insulators on GaN and silicon carbide", "design": {"channel": "GaN", "host": "Zr", "guest": "Al", "share": 0.3, "nitrogen": 0.1}, "what": "band alignment of amorphous Zr₀.₇Al₀.₃O₁.₅₉N₀.₁₈ on GaN(0001)", "method": "The line-up is the mean of 10 stacks in r²SCAN, and the insulator's edges are the median of 6 vibrating cells in dielectric-dependent PBE0. All were quenched with the learned potential PET-MAD. The channel's edges are HSE06's, with spin–orbit coupling. The code is our DFT code, but for the channel's lattice and spin–orbit shift and the permittivity, which are VASP's. The interfaces are abrupt, with no interlayer. A stack has a gap if r²SCAN gives it over 0.3 eV at its one k-point. The others are averaged in, and the barriers are unsound if they are the majority. The optical permittivity is from r²SCAN in VASP.", "check_against_measurements": {"summary": "Barriers for holes were compared with 18 photoemission values from three groups, mostly of simple oxides on GaN. A change of insulator within one group's values was 0.63 eV off, against 1.03 eV for predicting no change, but among the metal oxides alone it was hardly better than predicting no change. Barriers for electrons failed the same check (1.6 eV off, no better than no change), and oxynitrides, the interface's own dipole and the other properties are unchecked.", "properties": {"barrier for holes": {"bar": "missed, with an error in a change of 0.63 eV, where 0.5 was allowed and predicting no change gives 1.03", "least_change_taken_as_resolved": "0.65 eV"}}, "failed": {"barrier for electrons": "an error in a change of 1.63 eV, against a bar of 0.50 and 1.60 for predicting no change"}}, "known_limit": "Against 12 measured cases on GaN and SiC, ten of this method's conduction edges were within about 0.8 eV, as often high as low. MgO's was about 3 eV too low, and that of an oxide of Al and Ti 1.5 eV too high. So a change in the barrier for electrons between insulators was no better than predicting none.", "caveats": ["By our own rule, a cell is partly crystallised if its cations' strongest Bragg peak is over half a perfect crystal's. Glassy ones have 0.15 to 0.4 of it, and some lie between.", "The hybrid's gaps of these glasses can miss those of real films by about 2 eV either way. Silica's is 9.9 eV against a measured 8.9 (Afanas'ev and Stesmans, 2000), and MgO's barriers on GaN are 2.3 eV for holes and 0.1 for electrons, against a measured 1.2 and 2.8 (Supardan and colleagues, 2019)."], "against_photoemission": "This very pair wasn't compared. In the check's ZrO₂ on GaN, the insulator's conduction edge over the channel's valence edge is 0.32 eV below one group's measured value, and the barrier for holes is 0.75 eV above one group's measured value. Nitrogen moves the valence edge, and this design may miss by another amount.", "percent_of_stacks_with_a_gap": 100.0, "channel_gap_ev": 3.154, "values": {"electron_barrier_ev": 1.402, "hole_barrier_ev": 0.556, "insulator_gap_ev": 5.112, "density_g_cm3": 4.695, "optical_permittivity": 4.314}, "standard_errors_of_sampling": {"electron_barrier_ev": 0.149, "hole_barrier_ev": 0.067, "insulator_gap_ev": 0.131, "density_g_cm3": 0.05, "optical_permittivity": 0.045}, "partly_crystallised_but_counted_with_the_rest": {"stacks": "0 of 10", "cells_of_the_glass": "0 of 6"}, "definitions": "The barrier for holes is the channel's valence edge less the insulator's, and that for electrons is the insulator's conduction edge less the channel's. By our own rule, the glass's valence edge passes over one filled level for every 20 anions, which in oxides usually puts it 0.2 to 0.7 eV under the highest, and with nitrogen can put it further. Its conduction edge passes over up to as many empty levels that are spread over fewer than ten atoms.", "run_times": ["r²SCAN and HSE06 on the channel's crystal in our DFT code (4 atoms): 11 s on 16 vCPUs (Intel Xeon).", "melt, quench and vibrations of the glass with PET-MAD, 6 runs (110 atoms): 2,106 to 2,464 s each on 4 vCPUs (AMD EPYC).", "r²SCAN relaxation of the glass in our DFT code, 6 runs (110 atoms): 130 to 495 s each on 16 vCPUs (AMD EPYC, Intel Xeon).", "levels of the glass in our DFT code, once with HSE06 and twice with dielectric-dependent PBE0, 6 runs (110 atoms): 239 to 663 s each on 16 vCPUs (AMD EPYC, Intel Xeon).", "melt and quench of the insulator on the channel with PET-MAD, 10 runs (287 atoms): 683 to 1,564 s each on 16 vCPUs (AMD EPYC, Intel Xeon).", "r²SCAN relaxation of the stack in our DFT code, 10 runs (377 atoms): 298 to 596 s each on 16 vCPUs (AMD EPYC, Intel Xeon)."]}